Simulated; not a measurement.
{"formula": "C16H16BrNO", "space_group": "P2_1", "property": "band gap", "method": {"name": "HSE06, without phonons or spin–orbit coupling, but for the values that name the coupling", "program": "dft", "known_error": "In our tests on crystals of molecules or rare-gas atoms, HSE06's gap was 2 to 4.6 eV narrower than our G₀W₀'s and 3.8 narrower than one measured band gap, though 0.3 above one edge of absorption."}, "notes": ["Coordinates of k are in the reciprocal axes of the conventional cell."], "structure": {"cell": {"a": 6.682, "b": 9.632, "c": 10.451, "beta": 93.75}, "sites": [["C", "2a", 0.0222, 0, 0.3292], ["C", "2a", 0.0198, 0.9652, 0.03], ["C", "2a", 0.079, 0.1389, 0.3442], ["C", "2a", 0.1185, 0.9011, 0.409], ["C", "2a", 0.1494, 0.5204, 0.8962], ["C", "2a", 0.1526, 0.4572, 0.7615], ["C", "2a", 0.2262, 0.1774, 0.4377], ["C", "2a", 0.2656, 0.9394, 0.5027], ["C", "2a", 0.3193, 0.0782, 0.5178], ["C", "2a", 0.3209, 0.0456, 0.9233], ["C", "2a", 0.3347, 0.5313, 0.2123], ["C", "2a", 0.349, 0.4973, 0.7036], ["C", "2a", 0.3876, 0.9176, 0.8793], ["C", "2a", 0.398, 0.6592, 0.1686], ["C", "2a", 0.4306, 0.1654, 0.8989], ["C", "2a", 0.4399, 0.4109, 0.1882], ["H", "2a", 0.0061, 0.219, 0.2846], ["H", "2a", 0.0748, 0.793, 0.3994], ["H", "2a", 0.1082, 0.1637, 0.005], ["H", "2a", 0.1454, 0.6334, 0.8915], ["H", "2a", 0.1474, 0.3441, 0.7712], ["H", "2a", 0.2659, 0.2861, 0.4489], ["H", "2a", 0.2892, 0.4919, 0.9501], ["H", "2a", 0.3055, 0.8244, 0.8983], ["H", "2a", 0.3372, 0.8607, 0.5643], ["H", "2a", 0.3131, 0.7524, 0.1857], ["H", "2a", 0.3579, 0.6099, 0.6915], ["H", "2a", 0.3587, 0.4508, 0.6092], ["H", "2a", 0.381, 0.2644, 0.9347], ["H", "2a", 0.3883, 0.3114, 0.2216], ["H", "2a", 0.4331, 0.109, 0.5908], ["H", "2a", 0.4797, 0.4643, 0.7646], ["O", "2a", 0.0369, 0.8399, 0.0085], ["N", "2a", 0.15, 0.063, 0.9922], ["Br", "2a", 0.1029, 0.5217, 0.3077]], "relaxed_in": "r²SCAN+rVV10", "starting_structure": "a measured one from the Crystallography Open Database"}, "values": {"band_gap_eV": 4.38, "gap_type": "direct", "valence_top_at": "zone-boundary point k = (0, 0, 0.5)", "conduction_bottom_at": "zone-boundary point k = (0, 0, 0.5)", "least_direct_gap_eV": 4.38, "band_gap_with_spin_orbit_eV": 4.37}, "ground_state": {"method": "r²SCAN+rVV10", "program": "dft", "energy_above_hull_meV_per_atom": 180, "band_gap_eV": 3.63, "magnetic_order": "none"}, "notes_on_the_results": {"notes": ["The conduction bands are as low at Γ, to within 0.01 eV.", "The gap with spin–orbit coupling is HSE06's, less the 0.01 eV that the coupling takes from the gap in r²SCAN on this structure."]}, "run_times": {"this_property": ["HSE06 single point with band energies (70 atoms, 12 k-points, bands at 7 k-points): 54 s on 32 vCPUs (Intel Xeon).", "r²SCAN single point, 2 runs (70 atoms): 8 s (16 k-points) and 25 s (60 k-points) on 16 vCPUs (AMD EPYC).", "r²SCAN single point with band energies, 2 runs (70 atoms, 16 k-points): 28 s (bands at 19 k-points) and 43 s (bands at 47 k-points) on 16 vCPUs (Intel Xeon).", "r²SCAN+SOC single point with band energies (70 atoms, 16 k-points, with a search for the band edges over many further k-points): 1.8 min on 16 vCPUs (AMD EPYC).", "Together these used 86 vCPU-minutes.", "Of these, the runs added for a study of the band edges with spin–orbit coupling (methods run: r²SCAN, r²SCAN+SOC) used 57 vCPU-minutes.", "A calculation may also rest on runs that weren't added for it."]}}